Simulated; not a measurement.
{"formula": "RbI", "space_group": "Fm-3m", "property": "the elastic constants, and the bulk, shear and Young's moduli, in a hybrid", "method": {"name": "small strains in a hybrid, starting from the crystal as relaxed in r²SCAN0", "program": "dft", "run_in": "r²SCAN0", "as_run": ["The DFT code strained the relaxed crystal in r²SCAN0. Its stresses are corrected for a coarse k-mesh by runs of r²SCAN."], "in_general": "The crystal is strained slightly along each independent direction, in the hybrid that relaxed it and its own magnetic order. Each cell's atoms are relaxed on a coarse k-mesh, and r²SCAN's change of stress on a fine one corrects for that, except in a magnetic or correlated insulator, or where a strain nearly closes r²SCAN's gap. The moduli are Hill's means at 0 K. The DFT code relaxes the crystal and each strained cell's atoms, and gives the stresses. Our own scripts combine them and fit the constants."}, "notes": ["The DFT code strained the relaxed crystal in r²SCAN0. Its stresses are corrected for a coarse k-mesh by runs of r²SCAN."], "caution": "Some of these results are doubtful; see the notes after them.", "structure": {"cell": {"a": 7.385}, "sites": [["Rb", "4a", 0, 0, 0], ["I", "4b", 0.5, 0.5, 0.5]], "relaxed_in": "r²SCAN0", "starting_structure": "a measured one from the Crystallography Open Database"}, "values": {"bulk_modulus_in_GPa": 11, "shear_modulus_in_GPa": 6, "Young's_modulus_in_GPa": 14}, "notes_on_the_results": {"notes": ["Elastic constants in GPa (atoms relaxed under strains of about 1%): C₁₁ = 27.7, C₁₂ = 2.8, C₄₄ = 3.1.", "A polycrystal, by Hill's mean: bulk modulus 11.1 GPa, shear modulus 5.6 GPa, Young's modulus 14.3 GPa, Poisson's ratio 0.28. The crystal is so anisotropic that the mean is only a rough guide, since Reuss's and Voigt's bounds put the shear modulus between 4.4 and 6.8 GPa.", "Held at the hybrid's lattice and not its own, and with its atoms relaxed, r²SCAN gives a bulk modulus of 11.4 GPa and a shear modulus of 5.6 GPa."]}, "run_times": {"this_calculation": ["r²SCAN relaxation in a fixed cell for the elastic constants, 3 runs (2 atoms, 6×6×6 k-mesh, 1 step): 4 to 7 s each on 4 vCPUs (AMD EPYC), summing to 18 s.", "r²SCAN0 relaxation in a fixed cell for the elastic constants, 2 runs (2 atoms, 3×3×3 k-mesh, 1 step): 7 s each on 16 vCPUs (AMD EPYC).", "r²SCAN single point for the elastic constants, 4 runs (2 atoms): from 2 s (3×3×3 k-mesh) to 4 s (6×6×6 k-mesh) on 4 vCPUs (AMD EPYC), summing to 12 s.", "Together these used 5.7 vCPU-minutes."]}}